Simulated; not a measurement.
{"material": "Ni₂B on diamond(110)", "family": "contacts to diamond", "design": {"semiconductor": "diamond", "face": "(110)", "contact": "Ni2B", "termination": null}, "name": "Ni₂B on diamond(110)", "semiconductor": "diamond", "semiconductor_face": "(110)", "contact": "Ni2B", "contact_structure": "relaxed from COD 1511265", "contact_space_group": "I4/mcm", "spin": "none, so any magnetic order is left out", "terminating_element": null, "segregated_element": null, "method": "Periodic cells of alternating semiconductor and contact, each with two interfaces and its own orientation of the contact, which takes the strain. The learned potential PET-MAD chose each cell's endings and arrangement. Our DFT code then relaxed all but the semiconductor's middle in r²SCAN (PAW, 480 eV). A barrier joins r²SCAN's Fermi level to the bulk's HSE06 band edges through the electrostatic potential in that middle, with spin–orbit coupling in the valence edge. It and the interface energy are means of the cell's two interfaces. The interface energy is against the bulk semiconductor and the strained contact, whose strain energy is the learned potential's, at the chemical potentials given, which are in the middle of any range that is left free, and against the pure element for any added atoms. That with no reservoir has each cell at the potentials that favour it least, of those that the two crystals allow. A relaxation has settled once its forces are under 0.12 eV/Å and the next step promises under 0.03 eV, or once they are under 0.35 eV/Å and two steps have gained under 0.03 eV.", "check_against_measurements": {"summary": "This method failed its comparison with measurements on such contacts. Against published hole barriers of 38 contacts on bare or terminated diamond, it was 0.62 eV off (root mean square), and 0.31 eV too high on average. The difference between two contacts or terminations was 0.66 eV off, which ties with the 0.67 eV of predicting none. Compounds and interface energies are unchecked. That comparison came before terminated faces were made to keep their order, and a rerun of most of those cases was no better. The calculated gap is 5.30 eV, against a measured 5.47 (as quoted by Baumann and Nemanich, Journal of Applied Physics 83, 2072, 1998). So these values are this method's, and aren't known to be a real contact's.", "properties": {}}, "notes": ["every interface is clean and at 0 K; the search lets the outer 3 to 4 Å of each crystal mix, which for a reactive metal can take up most or all of the contact, as that may be only 11 Å thick", "the search is short and can miss the lowest arrangement, and the barriers have no image lowering or band bending", "the k-mesh is shifted to leave out the zone's centre, so states at a band's very edge aren't sampled; a negative barrier means that the Fermi level lies in the band, and its size is rough", "VASP supplied the band edges' small steps from the k-mesh to the true extrema, and the spin–orbit shift"], "caution": "Some of these results are doubtful; see the notes after them.", "electron_barrier_eV": 4.36, "hole_barrier_eV": 0.93, "hse06_band_gap_eV": 5.3, "interface_energy_J_per_m2": 4.04, "interface_energy_with_no_reservoir_J_per_m2": 4.31, "values_are": "means over the cells", "cells_without_a_result": 0, "barrier_standard_error_eV": 0.27, "barrier_standard_error_is": "from these cells' scatter", "chemical_potentials_against_the_elements_eV": {"C": 0.0, "Ni": -0.22, "B": -0.43}, "cells": [{"contact_face": "(110)", "contact_strains_percent": [5.3, -3.4], "area_angstrom2": 44.8, "formula": "C131B31Ni48", "electron_barrier_eV": 4.64, "hole_barrier_eV": 0.66, "interface_energy_J_per_m2": 3.95, "rough_electron_barriers_at_the_semiconductors_upper_and_lower_faces_from_the_field_in_its_middle_eV": [4.56, 4.71], "k_mesh": [6, 4, 1], "largest_force_eV_per_angstrom": 0.304, "relaxation_settled": true, "thickest_mixed_layer_angstrom": 0.0, "contact_atoms": 79, "contact_atoms_over_3.6_angstrom_from_the_semiconductors": 46, "structure_from_the_learned_potential": {"lattice_angstrom": [[2.518, 3.561, 0.0], [-7.553, 7.121, 0.0], [2.93, -1.774, 31.785]], "species": ["Ni", "Ni", "Ni", "Ni", "Ni", "Ni", "Ni", "Ni", "Ni", "Ni", "Ni", "Ni", "B", "B", "B", "B", "B", "B", "B", "C", "C", "C", "C", "C", "C", "C", "C", "C", "C", "C", "C", "C", "C", "C", "C", "C", "C", "C", "C", "C", "C", "C", "C", "C", "C", "C", "C", "C", "C", "C", "C", "C", "C", "C", "C", "C", "C", "C", "C", "C", "C", "C", "C", "C", "C", "C", "C", "C", "C", "C", "C", "C", "C", "C", "C", "C", "C", "C", "C", "C", "C", "C", "C", "C", "C", "C", "C", "C", "C", "C", "C", "C", "C", "C", "C", "C", "C", "C", "C", "C", "C", "C", "C", "C", "C", "C", "C", "C", "C", "C", "C", "C", "C", "C", "C", "C", "C", "C", "C", "C", "C", "C", "C", "C", "C", "C", "C", "C", "C", "C", "C", "C", "C", "C", "C", "C", "C", "C", "C", "C", "C", "C", "C", "C", "C", "C", "C", "C", "C", "B", "B", "C", "B", "B", "B", "B", "Ni", "Ni", "Ni", "Ni", "Ni", "Ni", "Ni", "Ni", "Ni", "Ni", "Ni", "Ni", "B", "B", "B", "B", "B", "B", "Ni", "Ni", "Ni", "Ni", "Ni", "Ni", "Ni", "Ni", "Ni", "Ni", "Ni", "Ni", "B", "B", "B", "B", "B", "B", "Ni", "Ni", "Ni", "Ni", "Ni", "Ni", "Ni", "Ni", "Ni", "Ni", "Ni", "Ni", "B", "B", "B", "B", "B", "B"], "cartesian_positions_angstrom": [[-3.748, 8.382, -11.197], [-0.401, 1.224, -11.25], [-2.079, 4.859, -11.233], [-2.29, 2.469, -10.279], [-0.165, 3.579, -10.25], [-5.8, 9.509, -10.0], [-6.151, 7.114, -9.983], [-1.695, 7.249, -9.937], [-3.884, 6.073, -9.905], [-1.544, 4.873, -8.812], [-0.966, 1.189, -8.802], [-3.837, 8.386, -8.782], [-6.191, 8.295, -8.407], [-2.587, 3.249, -8.431], [-4.904, 10.33, -8.384], [-3.648, 4.756, -8.375], [-4.979, 6.84, -8.341], [-2.703, 6.832, -8.323], [-0.004, 3.615, -8.256], [-2.529, 2.625, -6.947], [-0.001, 2.702, -6.946], [-6.275, 8.938, -6.932], [-1.246, 1.802, -6.92], [-4.996, 9.782, -6.89], [-5.038, 6.196, -6.894], [-3.788, 5.327, -6.874], [-1.272, 5.351, -6.881], [-2.529, 6.215, -6.873], [-3.767, 8.914, -6.855], [1.271, 4.455, -5.692], [-6.288, 8.023, -5.681], [-1.263, 4.427, -5.68], [-2.525, 3.551, -5.678], [-7.542, 7.142, -5.671], [0.011, 3.573, -5.675], [-5.035, 7.126, -5.665], [-3.774, 7.993, -5.663], [-3.78, 4.427, -5.659], [-2.522, 7.117, -5.645], [-6.299, 8.906, -4.414], [-2.521, 2.668, -4.417], [-0.001, 2.683, -4.416], [-1.258, 1.785, -4.414], [-1.264, 5.337, -4.407], [-5.042, 6.23, -4.406], [-5.045, 9.801, -4.412], [-3.789, 8.906, -4.401], [-2.522, 6.226, -4.401], [-3.779, 5.332, -4.405], [-5.036, 7.121, -3.147], [-3.777, 8.011, -3.147], [-2.518, 3.561, -3.147], [-1.259, 4.451, -3.147], [-2.518, 7.121, -3.147], [-3.777, 4.451, -3.147], [-5.036, 10.682, -3.147], [-6.294, 8.011, -3.147], [0.0, 3.561, -3.147], [1.259, 4.451, -3.147], [-3.777, 8.902, -1.888], [-5.036, 6.231, -1.888], [-1.259, 5.341, -1.888], [-2.518, 2.67, -1.888], [-3.777, 5.341, -1.888], [-2.518, 6.231, -1.888], [1.259, 1.78, -1.888], [-5.036, 9.792, -1.888], [-1.259, 1.78, -1.888], [0.0, 2.67, -1.888], [-5.036, 7.121, -0.629], [-3.777, 8.011, -0.629], [-2.518, 3.561, -0.629], [-1.259, 4.451, -0.629], [-2.518, 7.121, -0.629], [-3.777, 4.451, -0.629], [-7.553, 7.121, -0.629], [-6.294, 8.011, -0.629], [0.0, 3.561, -0.629], [1.259, 4.451, -0.629], [-3.777, 8.902, 0.629], [-5.036, 6.231, 0.629], [-1.259, 5.341, 0.629], [-2.518, 2.67, 0.629], [-3.777, 5.341, 0.629], [-2.518, 6.231, 0.629], [1.259, 1.78, 0.629], [-5.036, 9.792, 0.629], [-1.259, 1.78, 0.629], [0.0, 2.67, 0.629], [-5.036, 7.121, 1.888], [-3.777, 8.011, 1.888], [-2.518, 3.561, 1.888], [-1.259, 4.451, 1.888], [-2.518, 7.121, 1.888], [-3.777, 4.451, 1.888], [-5.036, 10.682, 1.888], [-6.294, 8.011, 1.888], [0.0, 3.561, 1.888], [1.259, 4.451, 1.888], [-3.777, 8.902, 3.147], [-5.036, 6.231, 3.147], [-1.259, 5.341, 3.147], [-2.518, 2.67, 3.147], [-3.777, 5.341, 3.147], [-2.518, 6.231, 3.147], [-6.294, 8.902, 3.147], [-5.036, 9.792, 3.147], [-1.259, 1.78, 3.147], [0.0, 2.67, 3.147], [-2.517, 7.118, 4.401], [-5.038, 7.128, 4.395], [-2.522, 3.558, 4.407], [-6.301, 8.011, 4.408], [-3.779, 4.45, 4.406], [-3.776, 8.009, 4.399], [0.001, 3.556, 4.41], [-1.258, 4.44, 4.4], [-0.006, -0.001, 4.41], [1.255, 4.452, 4.411], [-5.046, 6.243, 5.649], [-2.516, 6.22, 5.649], [-3.786, 5.347, 5.654], [-3.776, 8.905, 5.648], [-2.523, 2.667, 5.671], [-1.259, 5.332, 5.654], [1.253, 1.786, 5.669], [-5.036, 9.792, 5.668], [-0.002, 2.671, 5.668], [-1.262, 1.786, 5.672], [-2.523, 7.118, 6.889], [-5.038, 7.132, 6.904], [-3.772, 7.994, 6.904], [-3.789, 4.438, 6.906], [-2.528, 3.562, 6.93], [-0.004, 3.564, 6.921], [-7.555, 7.129, 6.929], [-6.3, 8.014, 6.93], [-1.265, 4.435, 6.934], [1.257, 4.448, 6.945], [-3.767, 8.916, 8.098], [-3.796, 5.342, 8.128], [-2.536, 6.215, 8.122], [-5.038, 6.213, 8.131], [-1.282, 5.354, 8.136], [-5.012, 9.755, 8.15], [-1.26, 1.812, 8.164], [-2.542, 2.627, 8.192], [-0.012, 2.705, 8.202], [-6.293, 8.928, 8.205], [-0.019, 3.647, 9.499], [-5.07, 7.04, 9.503], [-6.288, 8.146, 9.534], [-7.299, 6.903, 9.546], [-2.669, 6.823, 9.574], [-3.695, 4.75, 9.623], [-2.609, 3.264, 9.669], [-0.968, 1.198, 10.034], [-3.67, 8.431, 10.034], [-1.568, 4.878, 10.074], [-5.792, 9.446, 11.031], [-3.908, 6.115, 11.111], [-1.682, 7.256, 11.218], [-6.149, 7.105, 11.377], [-2.269, 2.484, 11.507], [-0.13, 3.587, 11.492], [-2.074, 4.869, 12.468], [-3.72, 8.373, 12.433], [-0.407, 1.228, 12.493], [-5.828, 8.413, 12.946], [-4.139, 4.885, 12.962], [0.0, 4.806, 13.118], [-4.681, 10.073, 13.028], [-2.918, 6.614, 13.05], [-1.214, 3.07, 13.14], [0.872, 3.009, 13.624], [-4.999, 6.615, 13.54], [-0.835, 6.642, 13.61], [-4.794, 8.943, 14.758], [-3.106, 5.426, 14.771], [-1.426, 1.857, 14.806], [-6.931, 7.766, 14.733], [-2.717, 7.81, 14.757], [-1.06, 4.253, 14.827], [-5.011, 6.593, 15.937], [-0.817, 6.609, 15.988], [0.851, 3.044, 15.982], [-4.587, 10.172, 16.443], [-2.916, 6.608, 16.475], [-1.242, 3.051, 16.523], [-5.882, 8.354, 16.496], [-4.184, 4.817, 16.54], [0.02, 4.834, 16.576], [-0.4, 1.262, 17.048], [-3.766, 8.38, 17.026], [-2.086, 4.832, 17.084], [-6.045, 7.176, 18.212], [-1.859, 7.176, 18.26], [-0.17, 3.656, 18.275], [-5.678, 9.572, 18.195], [-3.993, 6.001, 18.244], [-2.306, 2.482, 18.276], [-3.735, 8.35, 19.402], [-2.062, 4.825, 19.493], [-0.418, 1.294, 19.408], [-5.846, 8.399, 19.876], [-4.176, 4.807, 19.95], [0.052, 4.87, 19.99], [-4.626, 10.136, 19.9], [-2.946, 6.56, 20.04], [-1.236, 3.065, 20.071]]}, "structure_relaxed_in_r2scan": {"lattice_angstrom": [[2.518, 3.561, 0.0], [-7.553, 7.121, 0.0], [2.916, -1.804, 31.76]], "species": ["Ni", "Ni", "Ni", "Ni", "Ni", "Ni", "Ni", "Ni", "Ni", "Ni", "Ni", "Ni", "B", "B", "B", "B", "B", "B", "B", "C", "C", "C", "C", "C", "C", "C", "C", "C", "C", "C", "C", "C", "C", "C", "C", "C", "C", "C", "C", "C", "C", "C", "C", "C", "C", "C", "C", "C", "C", "C", "C", "C", "C", "C", "C", "C", "C", "C", "C", "C", "C", "C", "C", "C", "C", "C", "C", "C", "C", "C", "C", "C", "C", "C", "C", "C", "C", "C", "C", "C", "C", "C", "C", "C", "C", "C", "C", "C", "C", "C", "C", "C", "C", "C", "C", "C", "C", "C", "C", "C", "C", "C", "C", "C", "C", "C", "C", "C", "C", "C", "C", "C", "C", "C", "C", "C", "C", "C", "C", "C", "C", "C", "C", "C", "C", "C", "C", "C", "C", "C", "C", "C", "C", "C", "C", "C", "C", "C", "C", "C", "C", "C", "C", "C", "C", "C", "C", "C", "C", "B", "B", "C", "B", "B", "B", "B", "Ni", "Ni", "Ni", "Ni", "Ni", "Ni", "Ni", "Ni", "Ni", "Ni", "Ni", "Ni", "B", "B", "B", "B", "B", "B", "Ni", "Ni", "Ni", "Ni", "Ni", "Ni", "Ni", "Ni", "Ni", "Ni", "Ni", "Ni", "B", "B", "B", "B", "B", "B", "Ni", "Ni", "Ni", "Ni", "Ni", "Ni", "Ni", "Ni", "Ni", "Ni", "Ni", "Ni", "B", "B", "B", "B", "B", "B"], "cartesian_positions_angstrom": [[-3.733, 8.428, -11.186], [-0.408, 1.262, -11.222], [-2.054, 4.887, -11.216], [-2.321, 2.514, -10.283], [-0.155, 3.605, -10.234], [-5.785, 9.534, -10.012], [-6.132, 7.139, -9.98], [-1.744, 7.253, -9.964], [-3.906, 6.062, -9.913], [-1.534, 4.908, -8.799], [-0.987, 1.218, -8.808], [-3.819, 8.411, -8.783], [-6.184, 8.33, -8.403], [-2.566, 3.298, -8.41], [-4.906, 10.4, -8.366], [-3.656, 4.765, -8.382], [-4.955, 6.89, -8.32], [-2.714, 6.863, -8.31], [-0.007, 3.629, -8.239], [-2.528, 2.632, -6.955], [0.005, 2.694, -6.941], [-6.275, 8.938, -6.93], [-1.247, 1.809, -6.906], [-4.997, 9.783, -6.904], [-5.038, 6.198, -6.898], [-3.788, 5.325, -6.88], [-1.271, 5.363, -6.874], [-2.529, 6.207, -6.886], [-3.766, 8.92, -6.85], [1.263, 4.45, -5.69], [-6.295, 8.022, -5.679], [-1.263, 4.432, -5.687], [-2.521, 3.555, -5.675], [-7.546, 7.14, -5.672], [0.002, 3.565, -5.666], [-5.044, 7.127, -5.661], [-3.778, 7.985, -5.672], [-3.779, 4.426, -5.665], [-2.521, 7.117, -5.648], [-6.293, 8.908, -4.412], [-2.522, 2.665, -4.417], [-0.003, 2.671, -4.409], [-1.262, 1.783, -4.408], [-1.265, 5.338, -4.408], [-5.039, 6.23, -4.405], [-5.034, 9.798, -4.41], [-3.779, 8.904, -4.405], [-2.526, 6.223, -4.401], [-3.782, 5.329, -4.405], [-5.036, 7.121, -3.147], [-3.777, 8.011, -3.147], [-2.518, 3.561, -3.147], [-1.259, 4.451, -3.147], [-2.518, 7.121, -3.147], [-3.777, 4.451, -3.147], [-5.036, 10.682, -3.147], [-6.294, 8.011, -3.147], [0.0, 3.561, -3.147], [1.259, 4.451, -3.147], [-3.777, 8.902, -1.888], [-5.036, 6.231, -1.888], [-1.259, 5.341, -1.888], [-2.518, 2.67, -1.888], [-3.777, 5.341, -1.888], [-2.518, 6.231, -1.888], [1.259, 1.78, -1.888], [-5.036, 9.792, -1.888], [-1.259, 1.78, -1.888], [0.0, 2.67, -1.888], [-5.036, 7.121, -0.629], [-3.777, 8.011, -0.629], [-2.518, 3.561, -0.629], [-1.259, 4.451, -0.629], [-2.518, 7.121, -0.629], [-3.777, 4.451, -0.629], [-7.553, 7.121, -0.629], [-6.294, 8.011, -0.629], [0.0, 3.561, -0.629], [1.259, 4.451, -0.629], [-3.777, 8.902, 0.629], [-5.036, 6.231, 0.629], [-1.259, 5.341, 0.629], [-2.518, 2.67, 0.629], [-3.777, 5.341, 0.629], [-2.518, 6.231, 0.629], [1.259, 1.78, 0.629], [-5.036, 9.792, 0.629], [-1.259, 1.78, 0.629], [0.0, 2.67, 0.629], [-5.036, 7.121, 1.888], [-3.777, 8.011, 1.888], [-2.518, 3.561, 1.888], [-1.259, 4.451, 1.888], [-2.518, 7.121, 1.888], [-3.777, 4.451, 1.888], [-5.036, 10.682, 1.888], [-6.294, 8.011, 1.888], [0.0, 3.561, 1.888], [1.259, 4.451, 1.888], [-3.777, 8.902, 3.147], [-5.036, 6.231, 3.147], [-1.259, 5.341, 3.147], [-2.518, 2.67, 3.147], [-3.777, 5.341, 3.147], [-2.518, 6.231, 3.147], [-6.294, 8.902, 3.147], [-5.036, 9.792, 3.147], [-1.259, 1.78, 3.147], [0.0, 2.67, 3.147], [-2.518, 7.118, 4.402], [-5.03, 7.12, 4.404], [-2.517, 3.559, 4.41], [-6.292, 8.009, 4.41], [-3.778, 4.449, 4.404], [-3.774, 8.011, 4.403], [0.006, 3.562, 4.408], [-1.255, 4.446, 4.408], [0.002, -0.004, 4.411], [1.265, 4.45, 4.41], [-5.037, 6.223, 5.656], [-2.516, 6.216, 5.653], [-3.776, 5.332, 5.661], [-3.777, 8.905, 5.655], [-2.514, 2.657, 5.674], [-1.259, 5.334, 5.666], [1.263, 1.788, 5.672], [-5.032, 9.793, 5.672], [0.008, 2.676, 5.67], [-1.246, 1.785, 5.672], [-2.521, 7.116, 6.895], [-5.037, 7.125, 6.904], [-3.774, 7.984, 6.917], [-3.778, 4.426, 6.919], [-2.518, 3.553, 6.929], [0.013, 3.576, 6.924], [-7.542, 7.135, 6.929], [-6.291, 8.015, 6.935], [-1.26, 4.428, 6.943], [1.275, 4.456, 6.958], [-3.761, 8.911, 8.091], [-3.792, 5.334, 8.137], [-2.529, 6.209, 8.132], [-5.04, 6.202, 8.137], [-1.277, 5.352, 8.133], [-4.993, 9.766, 8.155], [-1.243, 1.823, 8.175], [-2.536, 2.629, 8.209], [0.013, 2.711, 8.199], [-6.272, 8.949, 8.189], [0.015, 3.649, 9.504], [-5.13, 6.998, 9.523], [-6.291, 8.18, 9.523], [-7.263, 6.889, 9.564], [-2.682, 6.848, 9.564], [-3.693, 4.774, 9.639], [-2.602, 3.31, 9.653], [-0.879, 1.236, 10.061], [-3.728, 8.422, 10.028], [-1.539, 4.884, 10.059], [-5.835, 9.419, 11.058], [-3.95, 6.105, 11.129], [-1.734, 7.248, 11.232], [-6.179, 7.065, 11.41], [-2.289, 2.494, 11.488], [-0.116, 3.609, 11.485], [-2.064, 4.871, 12.453], [-3.741, 8.375, 12.441], [-0.426, 1.237, 12.488], [-5.846, 8.395, 12.972], [-4.13, 4.9, 12.969], [-0.002, 4.816, 13.135], [-4.677, 10.091, 13.052], [-2.928, 6.606, 13.03], [-1.216, 3.073, 13.138], [0.872, 3.008, 13.611], [-4.998, 6.614, 13.555], [-0.834, 6.654, 13.589], [-4.788, 8.952, 14.763], [-3.107, 5.42, 14.769], [-1.428, 1.856, 14.799], [-6.93, 7.782, 14.742], [-2.726, 7.808, 14.75], [-1.065, 4.255, 14.818], [-5.01, 6.596, 15.939], [-0.824, 6.611, 15.971], [0.847, 3.047, 15.968], [-4.588, 10.174, 16.449], [-2.91, 6.617, 16.475], [-1.25, 3.05, 16.521], [-5.877, 8.362, 16.49], [-4.188, 4.813, 16.525], [0.018, 4.836, 16.561], [-0.408, 1.267, 17.047], [-3.764, 8.384, 17.028], [-2.087, 4.833, 17.076], [-6.044, 7.182, 18.208], [-1.856, 7.186, 18.252], [-0.175, 3.646, 18.264], [-5.683, 9.582, 18.186], [-3.991, 6.009, 18.23], [-2.322, 2.48, 18.267], [-3.74, 8.347, 19.4], [-2.058, 4.836, 19.484], [-0.425, 1.303, 19.404], [-5.844, 8.406, 19.858], [-4.174, 4.83, 19.948], [0.034, 4.862, 19.989], [-4.631, 10.13, 19.875], [-2.964, 6.555, 20.01], [-1.23, 3.073, 20.036]]}}, {"contact_face": "(211)", "contact_strains_percent": [4.1, -1.4], "area_angstrom2": 53.8, "formula": "C144B28Ni56", "electron_barrier_eV": 4.09, "hole_barrier_eV": 1.21, "interface_energy_J_per_m2": 4.12, "k_mesh": [4, 4, 1], "largest_force_eV_per_angstrom": 0.303, "relaxation_settled": true, "thickest_mixed_layer_angstrom": 0.0, "contact_atoms": 84, "contact_atoms_over_3.6_angstrom_from_the_semiconductors": 52, "structure_from_the_learned_potential": {"lattice_angstrom": [[0.0, 7.121, 0.0], [-7.553, -3.561, 0.0], [2.847, 3.84, 29.14]], "species": ["B", "B", "Ni", "Ni", "Ni", "Ni", "Ni", "Ni", "Ni", "Ni", "B", "B", "B", "B", "Ni", "Ni", "Ni", "Ni", "Ni", "Ni", "Ni", "Ni", "B", "B", "C", "C", "C", "C", "C", "C", "C", "C", "C", "C", "C", "C", "C", "C", "C", "C", "C", "C", "C", "C", "C", "C", "C", "C", "C", "C", "C", "C", "C", "C", "C", "C", "C", "C", "C", "C", "C", "C", "C", "C", "C", "C", "C", "C", "C", "C", "C", "C", "C", "C", "C", "C", "C", "C", "C", "C", "C", "C", "C", "C", "C", "C", "C", "C", "C", "C", "C", "C", "C", "C", "C", "C", "C", "C", "C", "C", "C", "C", "C", "C", "C", "C", "C", "C", "C", "C", "C", "C", "C", "C", "C", "C", "C", "C", "C", "C", "C", "C", "C", "C", "C", "C", "C", "C", "C", "C", "C", "C", "C", "C", "C", "C", "C", "C", "C", "C", "C", "C", "C", "C", "C", "C", "C", "C", "C", "C", "C", "C", "C", "C", "C", "C", "C", "C", "C", "C", "C", "C", "C", "C", "C", "C", "C", "C", "B", "B", "Ni", "Ni", "Ni", "Ni", "Ni", "Ni", "Ni", "Ni", "B", "B", "B", "B", "Ni", "Ni", "Ni", "Ni", "Ni", "Ni", "Ni", "Ni", "B", "B", "B", "B", "Ni", "Ni", "Ni", "Ni", "Ni", "Ni", "Ni", "Ni", "B", "B", "B", "B", "Ni", "Ni", "Ni", "Ni", "Ni", "Ni", "Ni", "Ni", "B", "B", "B", "B", "Ni", "Ni", "Ni", "Ni", "Ni", "Ni", "Ni", "Ni", "B", "B"], "cartesian_positions_angstrom": [[-4.772, 3.057, -11.175], [-0.987, 4.836, -11.158], [-1.58, 1.29, -11.015], [-5.314, -0.5, -10.978], [-2.662, -1.08, -10.742], [-6.427, -2.829, -10.712], [-6.517, 1.897, -10.681], [-2.73, 3.642, -10.664], [-3.893, 1.362, -10.406], [-0.09, 3.107, -10.336], [-4.464, 4.77, -10.27], [-0.692, 6.615, -10.259], [-0.379, 1.329, -9.406], [-4.11, -0.354, -9.315], [-0.984, 4.91, -8.926], [-4.753, 3.083, -8.902], [-5.755, -1.592, -8.705], [-1.973, 2.483, -8.693], [-3.331, 4.956, -8.638], [-2.149, 0.043, -8.616], [-5.865, 0.841, -8.637], [-7.118, 3.327, -8.584], [-3.778, 1.205, -8.369], [-7.537, -0.222, -8.299], [-1.246, 5.378, -6.916], [-6.269, 1.823, -6.905], [-2.514, -0.922, -6.894], [-3.788, 1.812, -6.893], [-5.032, 2.664, -6.884], [-7.566, -0.917, -6.872], [-7.547, 2.617, -6.864], [-5.08, -0.978, -6.858], [-3.789, -1.72, -6.85], [-1.296, 1.85, -6.838], [-6.315, -1.752, -6.816], [-2.52, 2.613, -6.818], [-1.26, 4.441, -5.694], [-5.042, 0.018, -5.69], [-1.266, 0.86, -5.684], [-5.04, 3.579, -5.672], [-6.285, 0.878, -5.677], [-7.555, -3.56, -5.666], [-2.52, 3.588, -5.679], [-3.776, 4.444, -5.666], [-2.522, 0.012, -5.673], [-3.786, 0.879, -5.662], [-6.304, -2.7, -5.662], [-7.555, 0.024, -5.659], [-5.036, -0.895, -4.408], [-1.264, 5.335, -4.415], [-0.014, 6.224, -4.401], [-5.039, 2.661, -4.404], [-2.519, 2.672, -4.406], [-6.303, 1.785, -4.414], [-3.778, 1.783, -4.404], [-1.258, 1.787, -4.407], [-2.517, -0.895, -4.407], [-7.554, -0.883, -4.413], [-6.296, -1.776, -4.4], [-3.778, -1.776, -4.403], [0.0, 0.0, -3.147], [-1.259, 4.451, -3.147], [0.0, 3.561, -3.147], [-1.259, 0.89, -3.147], [-5.036, 3.561, -3.147], [-6.294, 0.89, -3.147], [-5.036, 0.0, -3.147], [-6.294, -2.67, -3.147], [-2.518, 3.561, -3.147], [-3.777, 0.89, -3.147], [-2.518, 0.0, -3.147], [-3.777, 4.451, -3.147], [-6.294, -1.78, -1.888], [0.0, 6.231, -1.888], [-6.294, 1.78, -1.888], [0.0, 2.67, -1.888], [-3.777, -1.78, -1.888], [-5.036, 2.67, -1.888], [-3.777, 1.78, -1.888], [-5.036, -0.89, -1.888], [-1.259, 5.341, -1.888], [-2.518, 2.67, -1.888], [-1.259, 1.78, -1.888], [-2.518, -0.89, -1.888], [-5.036, 0.0, -0.629], [-6.294, -2.67, -0.629], [-5.036, 3.561, -0.629], [-6.294, 0.89, -0.629], [-2.518, 0.0, -0.629], [-3.777, 4.451, -0.629], [-2.518, 3.561, -0.629], [-3.777, 0.89, -0.629], [0.0, 0.0, -0.629], [-1.259, 4.451, -0.629], [0.0, 3.561, -0.629], [-1.259, 0.89, -0.629], [-3.777, 1.78, 0.629], [-5.036, -0.89, 0.629], [-3.777, -1.78, 0.629], [-5.036, 2.67, 0.629], [-1.259, 1.78, 0.629], [-2.518, -0.89, 0.629], [-1.259, 5.341, 0.629], [-2.518, 2.67, 0.629], [-6.294, -1.78, 0.629], [-7.553, 2.67, 0.629], [-6.294, 1.78, 0.629], [-7.553, -0.89, 0.629], [-2.518, 3.561, 1.888], [-3.777, 0.89, 1.888], [-2.518, 0.0, 1.888], [-3.777, 4.451, 1.888], [0.0, 3.561, 1.888], [-1.259, 0.89, 1.888], [0.0, 0.0, 1.888], [-1.259, 4.451, 1.888], [-5.036, 0.0, 1.888], [-6.294, -2.67, 1.888], [-5.036, 3.561, 1.888], [-6.294, 0.89, 1.888], [-1.259, 5.341, 3.147], [-2.518, 2.67, 3.147], [-1.259, 1.78, 3.147], [-2.518, -0.89, 3.147], [-6.294, 1.78, 3.147], [-7.553, -0.89, 3.147], [-6.294, -1.78, 3.147], [-7.553, 2.67, 3.147], [-3.777, 1.78, 3.147], [-5.036, -0.89, 3.147], [-3.777, -1.78, 3.147], [-5.036, 2.67, 3.147], [-1.262, 0.888, 4.405], [-5.033, 0.006, 4.405], [-1.259, 4.444, 4.412], [-3.776, 0.884, 4.416], [-7.553, -0.005, 4.412], [-2.52, 3.558, 4.409], [-2.52, -0.002, 4.407], [-6.295, -2.667, 4.404], [-5.039, 3.561, 4.401], [-7.552, -3.555, 4.408], [-6.298, 0.884, 4.409], [-3.775, 4.447, 4.405], [-1.272, 1.788, 5.677], [-2.518, -0.902, 5.675], [-6.288, -1.753, 5.664], [-5.034, 2.663, 5.661], [-5.044, -0.883, 5.673], [-3.779, -1.749, 5.687], [-2.536, 2.64, 5.672], [-1.255, 5.351, 5.67], [-6.299, 1.786, 5.681], [0.001, 2.65, 5.691], [-7.547, 2.646, 5.685], [-3.787, 1.786, 5.688], [-2.525, 3.619, 6.812], [-1.268, 0.826, 6.85], [-6.286, -2.699, 6.823], [-7.528, -3.467, 6.846], [-3.748, 4.388, 6.856], [-5.056, 0.053, 6.877], [-5.031, 3.59, 6.887], [-0.01, 3.566, 6.901], [-2.534, 0.026, 6.903], [-6.328, 0.844, 6.91], [-1.253, 4.413, 6.896], [-3.802, 0.846, 6.908], [-5.079, 2.864, 8.296], [-1.282, 4.997, 8.378], [-2.939, -0.985, 8.599], [-5.51, -0.711, 8.573], [-1.75, 1.235, 8.635], [-6.736, 1.792, 8.652], [-6.883, -2.899, 8.698], [-3.072, 3.706, 8.697], [-0.313, 3.11, 8.904], [-4.094, 1.279, 8.934], [-0.962, 6.548, 9.322], [-4.676, 4.866, 9.418], [-4.388, -0.438, 10.256], [-0.611, 1.41, 10.266], [-4.977, 3.088, 10.334], [-1.172, 4.825, 10.411], [-2.338, 2.539, 10.666], [-6.104, 0.724, 10.684], [-6.196, -1.668, 10.707], [-2.414, 0.137, 10.732], [-7.305, 3.125, 10.98], [-3.483, 4.894, 11.023], [-4.088, 1.347, 11.154], [-0.3, 3.124, 11.174], [-3.782, 3.126, 12.135], [0.01, 4.925, 12.145], [-4.353, -0.408, 12.331], [-0.577, 1.377, 12.336], [-5.52, 1.986, 12.606], [-1.758, 3.757, 12.628], [-1.701, 6.122, 12.647], [-5.482, 4.346, 12.649], [-2.892, 1.4, 12.948], [-6.662, -0.385, 12.952], [-3.458, 4.983, 13.136], [-7.233, 3.191, 13.11], [-3.155, -0.354, 14.088], [-6.931, -2.135, 14.091], [-3.729, 3.227, 14.247], [0.046, 5.007, 14.241], [-4.902, -1.514, 14.57], [-1.128, 0.268, 14.559], [-1.093, 2.634, 14.58], [-4.874, 0.857, 14.571], [-2.268, 5.017, 14.899], [-6.044, 3.235, 14.893], [-2.848, 1.475, 15.047], [-6.625, -0.304, 15.051], [-2.546, 3.272, 16.029], [-6.32, 1.483, 16.008], [-3.114, -0.273, 16.188], [-6.884, -2.059, 16.19], [-4.292, 2.119, 16.49], [-0.522, 3.905, 16.49], [-0.462, 6.269, 16.512], [-4.252, 4.479, 16.532], [-1.646, 1.526, 16.802], [-5.424, -0.251, 16.809], [-2.233, 5.102, 16.998], [-5.994, 3.336, 17.005]]}, "structure_relaxed_in_r2scan": {"lattice_angstrom": [[0.0, 7.121, 0.0], [-7.553, -3.561, 0.0], [2.776, 3.81, 29.084]], "species": ["B", "B", "Ni", "Ni", "Ni", "Ni", "Ni", "Ni", "Ni", "Ni", "B", "B", "B", "B", "Ni", "Ni", "Ni", "Ni", "Ni", "Ni", "Ni", "Ni", "B", "B", "C", "C", "C", "C", "C", "C", "C", "C", "C", "C", "C", "C", "C", "C", "C", "C", "C", "C", "C", "C", "C", "C", "C", "C", "C", "C", "C", "C", "C", "C", "C", "C", "C", "C", "C", "C", "C", "C", "C", "C", "C", "C", "C", "C", "C", "C", "C", "C", "C", "C", "C", "C", "C", "C", "C", "C", "C", "C", "C", "C", "C", "C", "C", "C", "C", "C", "C", "C", "C", "C", "C", "C", "C", "C", "C", "C", "C", "C", "C", "C", "C", "C", "C", "C", "C", "C", "C", "C", "C", "C", "C", "C", "C", "C", "C", "C", "C", "C", "C", "C", "C", "C", "C", "C", "C", "C", "C", "C", "C", "C", "C", "C", "C", "C", "C", "C", "C", "C", "C", "C", "C", "C", "C", "C", "C", "C", "C", "C", "C", "C", "C", "C", "C", "C", "C", "C", "C", "C", "C", "C", "C", "C", "C", "C", "B", "B", "Ni", "Ni", "Ni", "Ni", "Ni", "Ni", "Ni", "Ni", "B", "B", "B", "B", "Ni", "Ni", "Ni", "Ni", "Ni", "Ni", "Ni", "Ni", "B", "B", "B", "B", "Ni", "Ni", "Ni", "Ni", "Ni", "Ni", "Ni", "Ni", "B", "B", "B", "B", "Ni", "Ni", "Ni", "Ni", "Ni", "Ni", "Ni", "Ni", "B", "B", "B", "B", "Ni", "Ni", "Ni", "Ni", "Ni", "Ni", "Ni", "Ni", "B", "B"], "cartesian_positions_angstrom": [[-4.726, 3.122, -11.14], [-0.938, 4.9, -11.128], [-1.546, 1.335, -11.007], [-5.279, -0.445, -10.979], [-2.619, -1.008, -10.695], [-6.402, -2.78, -10.692], [-6.467, 1.956, -10.655], [-2.699, 3.716, -10.668], [-3.86, 1.406, -10.387], [-0.064, 3.14, -10.338], [-4.412, 4.874, -10.234], [-0.641, 6.681, -10.225], [-0.349, 1.381, -9.381], [-4.053, -0.321, -9.307], [-0.87, 4.954, -8.902], [-4.672, 3.135, -8.881], [-5.698, -1.56, -8.695], [-1.997, 2.592, -8.703], [-3.222, 4.994, -8.604], [-2.023, 0.154, -8.599], [-5.82, 0.856, -8.643], [-7.037, 3.393, -8.542], [-3.737, 1.218, -8.356], [-7.496, -0.254, -8.308], [-1.234, 5.375, -6.905], [-6.257, 1.809, -6.895], [-2.489, -0.914, -6.885], [-3.774, 1.803, -6.88], [-5.023, 2.65, -6.888], [-7.554, -0.92, -6.874], [-7.53, 2.616, -6.866], [-5.052, -0.969, -6.829], [-3.764, -1.72, -6.842], [-1.28, 1.831, -6.835], [-6.296, -1.753, -6.821], [-2.506, 2.614, -6.82], [-1.25, 4.435, -5.686], [-5.041, 0.024, -5.677], [-1.258, 0.862, -5.672], [-5.032, 3.575, -5.681], [-6.292, 0.87, -5.672], [-7.549, -3.563, -5.673], [-2.509, 3.587, -5.683], [-3.772, 4.441, -5.672], [-2.514, 0.014, -5.667], [-3.778, 0.877, -5.656], [-6.296, -2.7, -5.664], [-7.553, 0.0, -5.652], [-5.033, -0.895, -4.406], [-1.257, 5.343, -4.414], [-0.001, 6.228, -4.404], [-5.034, 2.667, -4.41], [-2.516, 2.672, -4.406], [-6.295, 1.782, -4.41], [-3.776, 1.779, -4.407], [-1.259, 1.786, -4.405], [-2.518, -0.893, -4.405], [-7.551, -0.892, -4.398], [-6.29, -1.78, -4.401], [-3.775, -1.78, -4.406], [0.0, 0.0, -3.147], [-1.259, 4.451, -3.147], [0.0, 3.561, -3.147], [-1.259, 0.89, -3.147], [-5.036, 3.561, -3.147], [-6.294, 0.89, -3.147], [-5.036, 0.0, -3.147], [-6.294, -2.67, -3.147], [-2.518, 3.561, -3.147], [-3.777, 0.89, -3.147], [-2.518, 0.0, -3.147], [-3.777, 4.451, -3.147], [-6.294, -1.78, -1.888], [0.0, 6.231, -1.888], [-6.294, 1.78, -1.888], [0.0, 2.67, -1.888], [-3.777, -1.78, -1.888], [-5.036, 2.67, -1.888], [-3.777, 1.78, -1.888], [-5.036, -0.89, -1.888], [-1.259, 5.341, -1.888], [-2.518, 2.67, -1.888], [-1.259, 1.78, -1.888], [-2.518, -0.89, -1.888], [-5.036, 0.0, -0.629], [-6.294, -2.67, -0.629], [-5.036, 3.561, -0.629], [-6.294, 0.89, -0.629], [-2.518, 0.0, -0.629], [-3.777, 4.451, -0.629], [-2.518, 3.561, -0.629], [-3.777, 0.89, -0.629], [0.0, 0.0, -0.629], [-1.259, 4.451, -0.629], [0.0, 3.561, -0.629], [-1.259, 0.89, -0.629], [-3.777, 1.78, 0.629], [-5.036, -0.89, 0.629], [-3.777, -1.78, 0.629], [-5.036, 2.67, 0.629], [-1.259, 1.78, 0.629], [-2.518, -0.89, 0.629], [-1.259, 5.341, 0.629], [-2.518, 2.67, 0.629], [-6.294, -1.78, 0.629], [-7.553, 2.67, 0.629], [-6.294, 1.78, 0.629], [-7.553, -0.89, 0.629], [-2.518, 3.561, 1.888], [-3.777, 0.89, 1.888], [-2.518, 0.0, 1.888], [-3.777, 4.451, 1.888], [0.0, 3.561, 1.888], [-1.259, 0.89, 1.888], [0.0, 0.0, 1.888], [-1.259, 4.451, 1.888], [-5.036, 0.0, 1.888], [-6.294, -2.67, 1.888], [-5.036, 3.561, 1.888], [-6.294, 0.89, 1.888], [-1.259, 5.341, 3.147], [-2.518, 2.67, 3.147], [-1.259, 1.78, 3.147], [-2.518, -0.89, 3.147], [-6.294, 1.78, 3.147], [-7.553, -0.89, 3.147], [-6.294, -1.78, 3.147], [-7.553, 2.67, 3.147], [-3.777, 1.78, 3.147], [-5.036, -0.89, 3.147], [-3.777, -1.78, 3.147], [-5.036, 2.67, 3.147], [-1.266, 0.886, 4.403], [-5.026, 0.0, 4.407], [-1.256, 4.452, 4.406], [-3.774, 0.891, 4.415], [-7.551, 0.004, 4.41], [-2.518, 3.562, 4.404], [-2.52, -0.006, 4.411], [-6.301, -2.675, 4.399], [-5.036, 3.561, 4.402], [-7.56, -3.559, 4.408], [-6.287, 0.884, 4.407], [-3.776, 4.446, 4.405], [-1.259, 1.784, 5.67], [-2.52, -0.916, 5.671], [-6.297, -1.757, 5.663], [-5.034, 2.666, 5.656], [-5.043, -0.896, 5.671], [-3.78, -1.757, 5.672], [-2.52, 2.642, 5.678], [-1.251, 5.351, 5.658], [-6.292, 1.792, 5.67], [-0.004, 2.656, 5.68], [-7.54, 2.644, 5.679], [-3.781, 1.794, 5.69], [-2.524, 3.614, 6.816], [-1.265, 0.825, 6.841], [-6.286, -2.702, 6.821], [-7.532, -3.484, 6.829], [-3.75, 4.398, 6.836], [-5.051, 0.048, 6.864], [-5.028, 3.588, 6.875], [-0.01, 3.58, 6.887], [-2.541, 0.021, 6.882], [-6.325, 0.853, 6.892], [-1.258, 4.424, 6.879], [-3.797, 0.85, 6.906], [-5.089, 2.915, 8.305], [-1.293, 5.003, 8.356], [-3.011, -1.058, 8.595], [-5.549, -0.743, 8.534], [-1.813, 1.221, 8.603], [-6.761, 1.8, 8.642], [-6.893, -2.908, 8.693], [-3.031, 3.624, 8.701], [-0.361, 3.083, 8.879], [-4.166, 1.264, 8.899], [-0.979, 6.539, 9.308], [-4.679, 4.838, 9.383], [-4.393, -0.466, 10.221], [-0.622, 1.339, 10.232], [-4.968, 3.077, 10.337], [-1.171, 4.81, 10.387], [-2.335, 2.499, 10.667], [-6.118, 0.698, 10.654], [-6.183, -1.688, 10.689], [-2.415, 0.101, 10.694], [-7.305, 3.099, 10.979], [-3.484, 4.88, 11.008], [-4.095, 1.315, 11.127], [-0.306, 3.092, 11.138], [-3.789, 3.123, 12.115], [0.002, 4.916, 12.123], [-4.368, -0.419, 12.302], [-0.58, 1.365, 12.303], [-5.529, 1.969, 12.574], [-1.756, 3.748, 12.594], [-1.722, 6.108, 12.625], [-5.497, 4.327, 12.63], [-2.907, 1.385, 12.915], [-6.688, -0.392, 12.919], [-3.469, 4.973, 13.114], [-7.245, 3.178, 13.091], [-3.17, -0.355, 14.06], [-6.945, -2.132, 14.065], [-3.741, 3.221, 14.214], [0.036, 5.004, 14.215], [-4.926, -1.512, 14.534], [-1.143, 0.27, 14.526], [-1.111, 2.633, 14.557], [-4.881, 0.854, 14.549], [-2.289, 5.021, 14.868], [-6.066, 3.243, 14.87], [-2.863, 1.475, 15.018], [-6.637, -0.303, 15.023], [-2.562, 3.286, 15.993], [-6.338, 1.492, 15.97], [-3.12, -0.266, 16.164], [-6.901, -2.042, 16.168], [-4.311, 2.138, 16.453], [-0.533, 3.917, 16.458], [-0.498, 6.277, 16.489], [-4.279, 4.495, 16.508], [-1.674, 1.539, 16.78], [-5.44, -0.238, 16.78], [-2.256, 5.108, 16.96], [-6.019, 3.341, 16.968]]}}], "notes_on_the_results": {"notes": ["at hole barriers under 0.59 eV the Fermi level is inside r²SCAN's own valence band, whose holes may hold the barrier up", "the search could add or remove atoms at the chemical potentials given, as if from a reservoir, and the interface energy includes what that gained; had the two crystals been their only source, with pure elements left over, the same cells would give 4.31 J/m², or less if those elements reacted in turn"]}, "run_times": ["structure search with the learned potential PET-MAD, 3 runs (153 to 228 atoms): 1,334 to 1,520 s each on 16 vCPUs (AMD EPYC).", "r²SCAN relaxation in our DFT code, 2 runs (210 to 228 atoms): 343 to 549 s each on 16 vCPUs (AMD EPYC).", "r²SCAN single point in our DFT code (210 atoms): 1,318 s on 16 vCPUs (AMD EPYC).", "r²SCAN single point in our DFT code (228 atoms): 161 s on 16 vCPUs (AMD EPYC)."]}